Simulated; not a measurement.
{"formula": "Sm2Ti2O7", "space_group": "Fd-3m", "property": "relaxed structure and formation energy", "method": {"name": "r²SCAN", "program": "our DFT code", "known_error": "On compounds of trivalent lanthanides with 4f in the core in our tests, it missed measured volumes by 1.5% and five formation enthalpies by 0.1 eV per atom on average. Its competing phases and elements may have used any of our builds. Put on one zero, their energies agreed within 0.13 meV per atom in nine of ten, but about one magnetic run in fifty ended in another state."}, "notes": ["The hull is built from a list of measured and predicted phases of these elements, in the same method. Most of those were relaxed by a learned potential and then loosely by DFT, which in a few left the potential's cell as it was.", "A label such as O1 counts that element's sites, in the structure's order.", "The formation energy is relative to rhombohedral Sm, ω-Ti (lower in r²SCAN than its usual form) and O₂ molecules.", "A real form can lie above another if it is made at high pressure or temperature. DFT can also misrank two forms, as r²SCAN puts rutile above anatase, and hcp Co above bcc.", "Sm is calculated as trivalent, with its 4f electrons held in the core, so their moment and levels are left out. Its PAW file is pslibrary's, regenerated with an added f projector that was set by agreement with VASP.", "Holding 4f in the core leaves false steps in formation energy from one lanthanide to the next. In our tests against measurement, and relative to La₂O₃, the sesquioxides in plain r²SCAN are bound too weakly by 0.4 eV for each Pr, 0.25 for Nd and 0.1 for Sm, and too strongly by up to 0.1 for Tb to Er and 0.2 for Tm. Gd's and Lu's, with 4f in the valence, are 0.15 and 0.2 too weak on that scale. The steps are smaller in alloys. The energy above the hull mostly cancels these steps. A frozen 4f shell overstates the lanthanides' contraction. In our r²SCAN tests against measured cells, insulators' volumes were typically 2% too large with Pr or Nd and 1 to 2% too small with Dy to Tm, against 0.5% too large with Y, La or Lu. Sm's empty 4f level may really lie below the conduction band, and narrow the gap.", "The gap in r²SCAN is usually too narrow, unless a real 4f level lies inside it."], "caution": "Some of these results are doubtful; see the notes after them.", "values": {"formation_energy_eV_per_atom": -3.603, "energy_above_hull_meV_per_atom": 28, "band_gap_eV": 3.29, "gap_is_direct": false, "least_direct_gap_eV": 3.3, "density_g_per_cm3": 6.31, "volume_Å3_per_atom": 12.17, "magnetic_order_without_4f_moments": "none", "dimensions_of_bonding": 3, "is_polar": false, "nearest_neighbours_Å": {"Ti–O": 1.97, "Sm–O": 2.22}, "neighbours": {"Sm": "8 O (2 at 2.22 and 6 at 2.53 Å, the nearest two 180° apart)", "Ti": "6 O at 1.97 Å [TiO₆ octahedron, angles 85 to 95°]", "O1": "4 Sm at 2.22 Å", "O2": "2 Ti at 1.97 Å (133° apart) and 2 Sm at 2.53 Å"}, "shortest_distances_of_other_pairs_Å": {"Sm–Sm": 3.62, "Sm–Ti": 3.62, "Ti–Ti": 3.62}, "lowest_mixture_of_other_formulas": [{"formula": "Sm2Ti4O11", "space_group": "C2/c", "share_of_atoms": 0.515, "formation_energy_eV_per_atom": -3.527, "structure_is_by_analogy": true}, {"formula": "Sm2TiO5", "space_group": "Pnma", "share_of_atoms": 0.485, "formation_energy_eV_per_atom": -3.686, "structure_is_from": "the Materials Project"}], "energy_above_that_mixture_meV_per_atom": 1}, "measured": ["The measured magnetic order is antiferromagnetic, in an all-in, all-out pattern, at 0.05 K, by polarised neutron diffraction, on a single crystal (Mauws et al., arXiv:1805.09472, 2018). The calculation holds the 4f electrons of Sm in the core, and so leaves out their moments.", "The measured ordered moment of its Sm atoms is 0.44 μB, at 0.05 K, by neutron diffraction, on a single crystal (Mauws et al., arXiv:1805.09472, 2018). The calculation holds the 4f electrons of Sm in the core, and so leaves out their moments.", "The measured Néel temperature is 0.35 K, by heat capacity, on a single crystal (Mauws et al., arXiv:1805.09472, 2018). The calculation holds the 4f electrons of Sm in the core, and so leaves out their moments.", "A real order can be non-collinear, or repeat over a longer distance than any of the few arrangements that are calculated.", "Measured: band gap 3.5 eV.", "Measured: optical gap 3.8 eV (pyrochlore, powder, 298 K, direct, UV-visible absorption Tauc plot)."], "structure": {"origin_choice": 2, "cell": {"a": 10.231}, "sites": [["Sm", "16c", 0, 0, 0], ["Ti", "16d", 0.5, 0.5, 0.5], ["O", "8a", 0.125, 0.125, 0.125], ["O", "48f", 0.4235, 0.125, 0.125]], "relaxed_in": "r²SCAN", "before_relaxation": {"source": "a calculated one from the Materials Project", "space_group": "Fd-3m", "origin_choice": 2, "cell": {"a": 10.241}, "sites": [["Sm", "16c", 0, 0, 0], ["Ti", "16d", 0.5, 0.5, 0.5], ["O", "8a", 0.125, 0.125, 0.125], ["O", "48f", 0.4233, 0.125, 0.125]]}}, "notes_on_the_results": {"notes": ["A learned potential took the relaxation's first steps, and DFT finished it. Its relaxation looked for no distortion of lower symmetry, except any that an order of spins or orbitals brings. A separate calculation of its harmonic phonons, in the same method, gave an imaginary mode. That may mean that the crystal would distort at 0 K. These values are for the structure as given.", "Through its 8 O, Sm shares edges with 6 Sm and 6 Ti. Through its 6 O, Ti shares edges with 6 Sm, and corners with 6 Ti (Ti–O–Ti 133°).", "The crystal lies 28 meV per atom above another structure of this formula, one built by analogy with a form of Tm₂Ti₂O₇, in space group P2_1. That structure has a formation energy of −3.631 eV per atom and 12.1 Å³ per atom, and is listed with 44 atoms in its primitive cell. On its own mesh of k-points, that structure's gap is 3.4 eV in r²SCAN.", "The relaxed crystal is itself among the listed phases, one from the Materials Project, and the Materials Project or the COD lists a sample in its space group.", "No moments survive from a start with parallel spins.", "The band gap is indirect, from X to Γ. The least direct gap lies at Γ."]}, "run_times": {"relaxation_and_ground_state": ["The learned potential PET-OMat, first guess at the structure, which DFT may not use (22 atoms): 7 s on 4 vCPUs (Intel Xeon).", "Our DFT code, r²SCAN single point, 2 runs (22 atoms): 9 s (5×5×5 k-mesh) and 12 s (4×4×4 k-mesh, spin-polarised) on 4 vCPUs (AMD EPYC).", "Our DFT code, r²SCAN relaxation (22 atoms, 4×4×4 k-mesh, 6 steps): 19 s on 4 vCPUs (AMD EPYC).", "Our DFT code, r²SCAN single point with band energies, 2 runs (22 atoms, 4×4×4 k-mesh): 11 s (bands at 5 k-points) and 12 s (bands at 20 k-points) on 4 vCPUs (AMD EPYC).", "Together these used 4.7 vCPU-minutes."]}}